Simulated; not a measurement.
{"formula": "GaCr4S8", "space_group": "F-43m", "property": "magnetic moments under pressure", "method": {"name": "r²SCAN, from cells of slightly less and more volume with the shape and atoms relaxed, at 0 K", "program": "dft", "known_error": "In our tests of r²SCAN on three strongly magnetic metals, the net moment's fall with pressure was within 12% of the measured one in two of them, but three times too small in YFe₂, and in 29 crystals whose d ln m/d ln V was 1 or more, another meta-GGA found no magnetic order in half, and typically differed by a factor of two in the rest."}, "notes": ["The remaining notes are on the crystal's structure and ground state.", "Without a U, r²SCAN can turn an insulating sulfide or selenide with moments into a metal, as r²SCAN did GaV₄S₈ in our tests, though most such metals had no gap in HSE06 either.", "r²SCAN can give a metal moments that are too large, or that the real one lacks, and can choose the wrong order."], "caution": "Some of these results are doubtful; see the notes after them.", "values": {"log_moment_slope_with_log_volume": 0.49, "hydrostatic_bulk_modulus_GPa": 71.1}, "structure": {"cell": {"a": 9.879}, "sites": [["Ga", "4a", 0, 0, 0], ["Cr", "16e", 0.3825, 0.3825, 0.3825], ["S", "16e", 0.134, 0.134, 0.134], ["S", "16e", 0.6189, 0.6189, 0.6189]], "relaxed_in": "r²SCAN", "starting_structure": "a calculated one from the Materials Project"}, "ground_state": {"method": "r²SCAN", "program": "dft", "energy_above_hull_meV_per_atom": 13, "magnetic_order": "ferromagnetic"}, "notes_on_the_results": {"notes": ["With 2% less and more volume (steps of 0.02 in ln V), and the shape and atoms relaxed, in the same magnetic order, the pressure changes by +1.48 and −1.36 GPa, which is a bulk modulus of 71.1 GPa.", "The integral of the spin density's size, which is 1.02 μB per atom, changes by −0.96% when squeezed and by +0.99% when stretched, so d ln m/d ln V is 0.49. The net moment doesn't change.", "Its elastic constants didn't settle whether the structure is mechanically stable, and these results are for it with its symmetry kept.", "The remaining notes are on the crystal's structure and ground state.", "The ground state's Fermi level lies less than 0.1 eV below a gap of about 0.5 eV, with 1 hole between them for every 13 atoms."]}, "run_times": {"this_property": ["r²SCAN relaxation in a fixed cell, 3 runs (13 atoms, 7×7×7 k-mesh, spin-polarised): from 12 s (1 step) to 40 s (5 steps) on 16 vCPUs, summing to 71 s."]}}